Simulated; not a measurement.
{"formula": "Cs3Pr2YSe6", "space_group": "C2/m", "property": "refractive index and optical absorption", "method": {"name": "r²SCAN+rVV10 by independent particles, moved to HSE06's gap, without excitons, local fields, phonons or spin–orbit coupling", "program": "our DFT code", "known_error": "We have no test with 4f electrons held in the core, and in our tests on 54 other crystals with direct gaps over 1.2 eV, it missed the refractive index measured below the gap by 3% on average."}, "notes": ["The 4f electrons of Pr are held in the core, so every transition from or to them is missing, and the real crystal can absorb light below these onsets.", "The onsets share the error of HSE06's gap. In our tests on six semiconductors with 4f electrons in the core, HSE06's gap was narrower than the measured one, mostly an edge of absorption, by 0.35 eV on average and by up to 0.6.", "Coordinates of k are in the reciprocal axes of the conventional cell.", "The remaining notes are on the crystal's structure and ground state.", "Pr is calculated as trivalent, with its 4f electrons held in the core, so their moment and levels are left out. Its PAW file is pslibrary's, regenerated with an added f projector that was set by agreement with VASP.", "The gap in r²SCAN+rVV10 is usually too narrow, but the 4f levels that are left out, above all Pr's and Tb's, can really lie inside a wide gap, and make the real one narrower still."], "structure": {"cell": {"a": 7.498, "b": 12.987, "c": 8.704, "beta": 106.7}, "sites": [["Cs", "2a", 0, 0, 0], ["Cs", "4g", 0, 0.3308, 0], ["Pr", "4h", 0, 0.1665, 0.5], ["Y", "2d", 0, 0.5, 0.5], ["Se", "4i", 0.2404, 0, 0.6922], ["Se", "8j", 0.2255, 0.3382, 0.691]], "relaxed_in": "r²SCAN+rVV10", "starting_structure": "a calculated one from the Alexandria database"}, "values": {"refractive_index_at_long_wavelengths": 2.28, "electronic_permittivity": 5.19, "refractive_index_at_589_nm": 2.43, "refractive_index_at_589_nm_by_polarisation": {"perpendicular to the ab plane": 2.35, "along b": 2.47, "along a": 2.47}, "birefringence_at_long_wavelengths": 0.086, "birefringence_at_589_nm": 0.122, "abbe_number": 9.8, "onset_of_direct_absorption_at_1_per_μm_eV": 3.14, "onset_above_band_gap_eV": 0.55, "onset_of_direct_absorption_at_10_per_μm_eV": 3.26, "direct_absorption_at_589_nm_per_μm": 0, "efficiency_of_an_ideal_solar_cell_0.5_μm_thick_by_direct_absorption_percent": 2.8}, "ground_state": {"method": "r²SCAN+rVV10", "program": "our DFT code", "energy_above_hull_meV_per_atom": 5, "magnetic_order_without_4f_moments": "none"}, "notes_on_the_results": {"notes": ["Every transition is moved up by 0.52 eV, which makes the least direct gap 2.96 eV, as in HSE06. The band gap in HSE06 is 2.59 eV, and without phonons nothing is absorbed between the two.", "The transition across r²SCAN+rVV10's least direct gap, at a point near k = (0.49, 0.35, −0.48), is weak: its Kane energy 2|p|²/m is 0.01 eV, as a mean over polarisations. The first transition at that point whose mean Kane energy is 1 eV or more lies 0.27 eV higher.", "The polarisations' onsets lie close together: their spread, from where one reaches 1 per μm to where all do, is 0.01 eV.", "Up to 10 eV, the mean ε₂, smoothed by 0.1 eV, has peaks of 6.9 at 3.9 eV and 9.2 at 6.8 eV.", "Sunlight (AM1.5G) offers 5.1 mA/cm² above the band gap of 2.59 eV, of which a film 500 nm thick on a mirror, with no reflection at its front, absorbs 1.3 by direct transitions. With only the radiative loss of a perfect absorber with that gap, a film's efficiency would be 2.8%. With so indirect a gap a real film also absorbs with a phonon's help, as silicon does, and could be far more efficient."]}, "run_times": {"this_property": ["Our DFT code, HSE06 single point with band energies (12 atoms, 3×3×3 k-mesh, bands at 7 k-points): 5.8 min on 16 vCPUs (Intel Xeon).", "Our DFT code, r²SCAN+rVV10 single point with independent-particle optics (12 atoms, 45 k-points, 163 bands, k·p interpolation between the k-points): 3.2 min on 4 vCPUs (Intel Xeon).", "Our DFT code, r²SCAN+rVV10 single point with independent-particle optics (12 atoms, 45 k-points, 1 k-point for the optics, 40 empty bands): 76 s on 4 vCPUs (Intel Xeon).", "Together these used 1.8 vCPU-hours."]}}